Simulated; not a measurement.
{"formula": "LiTlSm2S4", "space_group": "Cmcm", "property": "effective masses", "method": {"name": "r²SCAN+rVV10 without spin–orbit coupling or phonons, as the bare bands' conductivity masses, averaged over each edge's carriers at 300 K", "program": "Our DFT code and BoltzTraP2 26.3.1", "known_error": "We have no test with 4f electrons in the core, and in our tests against HSE06 with spin–orbit coupling, r²SCAN's mean masses were 8% off for the electrons of 12 semiconductors and 13% off for the holes of nine, which were mostly too light."}, "notes": ["A carrier's mass is the harmonic mean over directions.", "The distance to the next band is the least at one k-point, among the states within 0.1 eV of the edge.", "Spin–orbit coupling on its heavy atoms can change the masses markedly.", "Real 4f levels, which are left out, can lie within the gap, and then take the place of a band edge.", "Coordinates of k are in the reciprocal axes of the conventional cell.", "The remaining notes are on the crystal's structure and ground state.", "Sm is calculated as trivalent, with its 4f electrons held in the core, so their moment and levels are left out. Its PAW file is pslibrary's, regenerated with an added f projector that was set by agreement with VASP.", "Sm's empty 4f level may really lie below the conduction band, and narrow the gap.", "The gap in r²SCAN+rVV10 is typically 20 to 30% too narrow, by our tests.", "The ground state's values with spin–orbit coupling are our DFT code's without it, plus the changes that VASP finds in r²SCAN, since our DFT code can't add it with our PAW files that hold 4f electrons in the core."], "values": {"electron_mass_mₑ": 0.66, "electron_masses_by_direction_mₑ": {"along a": 0.31, "along b": 0.88, "along c": 4.8}, "electron_density_of_states_mass_mₑ": 0.95, "effective_density_of_conduction_states_at_300_K_per_cm3": 2.3e+19, "conduction_bottom_at": "zone-boundary point k = (0, 1, 0)", "distance_to_the_next_conduction_band_eV": 0.0, "hole_mass_mₑ": 0.92, "hole_masses_by_direction_mₑ": {"along a": 0.53, "along b": 1.0, "along c": 2.6}, "hole_density_of_states_mass_mₑ": 1.1, "effective_density_of_valence_states_at_300_K_per_cm3": 2.7e+19, "valence_top_at": "Γ", "distance_to_the_next_valence_band_eV": 0.0}, "structure": {"cell": {"a": 4.07, "b": 13.553, "c": 14.124}, "sites": [["Li", "4c", 0, 0.1703, 0.25], ["Tl", "4c", 0, 0.8981, 0.25], ["Sm", "8f", 0, 0.3659, 0.5606], ["S", "4a", 0, 0, 0], ["S", "4c", 0, 0.5756, 0.25], ["S", "8f", 0, 0.2632, 0.109]], "relaxed_in": "r²SCAN+rVV10", "starting_structure": "a calculated one from the Alexandria database"}, "ground_state": {"method": "r²SCAN+rVV10", "program": "our DFT code", "energy_above_hull_meV_per_atom": 14, "magnetic_order_without_4f_moments": "none"}, "run_times": {"this_property": ["Our DFT code, r²SCAN+rVV10 single point with band energies, 6 runs (16 atoms, 24 k-points): from 11 s (bands at 126 k-points) to 30 s (bands at 320 k-points) on 16 vCPUs, summing to 1.8 min.", "BoltzTraP2, band interpolation and Boltzmann transport (16 atoms, 4 bands, 426 irreducible k-points): 13 s on 4 vCPUs (AMD EPYC).", "Together these used 29 vCPU-minutes."]}}